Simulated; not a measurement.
{"formula": "Hf7ZrO16", "space_group": "P-1", "property": "point defect", "of": {"defect": "Fe on Hf's site", "site": ["Hf", "2i", 0.3327, 0.59, 0.4655]}, "method": {"name": "HSE06 supercell at one k-point, with the atoms held where r²SCAN left them after a search in PBEsol, and corrected for its size", "program": "VASP 6.6.1, with our DFT code for the band gap and the permittivities, and pydefect 0.10.1 for the correction", "known_error": "Twelve levels of V to Ni in five semiconductors, none an oxide or halide, lay 0.2 eV too near the valence band on average and up to 0.75."}, "notes": ["VASP then ran HSE06 on six of the defect's structures and on the perfect cell, with the atoms held. Those are the states that were stable in r²SCAN or might become so, with any other spin that lay lowest in PBEsol but that neither of the two could hold, and the hybrid hasn't tested any other charge. The valence-band top is the perfect cell's highest level, moved by r²SCAN's step from its k-point to the true top, and the gap of 5.6 eV is HSE06's by our DFT code. These values leave out spin–orbit coupling, which hardly changes the ground state's gap.", "Only the nearest neighbours are listed, so longer bonds may be left out.", "The remaining notes are on the crystal's structure and ground state.", "The gap in r²SCAN is typically 20 to 30% too narrow, by our tests."], "caution": "Some of these results are doubtful; see the notes after them.", "values": {"host_band_gap_eV": 5.58, "stable_charges": null, "transition_levels": [{"charges": "+1/0", "above_valence_band_eV": 0.38, "below_conduction_band_eV": 5.2}, {"charges": "0/-1", "above_valence_band_eV": 0.49, "below_conduction_band_eV": 5.09}, {"charges": "-1/-2", "above_valence_band_eV": 3.31, "below_conduction_band_eV": 2.27}]}, "structure": {"cell": {"a": 8.501, "b": 8.502, "c": 9.49, "alpha": 110.88, "beta": 108.04, "gamma": 104.81}, "sites": [["Hf", "2i", 0.1248, 0.1172, 0.284], ["Hf", "2i", 0.1249, 0.6171, 0.784], ["Hf", "2i", 0.1667, 0.4087, 0.0337], ["Hf", "2i", 0.166, 0.9085, 0.5341], ["Hf", "2i", 0.3331, 0.091, 0.9659], ["Hf", "2i", 0.3327, 0.59, 0.4655], ["Hf", "2i", 0.375, 0.3833, 0.7161], ["Zr", "2i", 0.3758, 0.8832, 0.2169], ["O", "2i", 0.0886, 0.1317, 0.887], ["O", "2i", 0.0887, 0.6315, 0.387], ["O", "2i", 0.1094, 0.6458, 0.0139], ["O", "2i", 0.1103, 0.1475, 0.5154], ["O", "2i", 0.1317, 0.345, 0.2349], ["O", "2i", 0.1318, 0.8452, 0.7348], ["O", "2i", 0.2442, 0.9525, 0.3635], ["O", "2i", 0.2447, 0.4518, 0.8629], ["O", "2i", 0.2551, 0.0494, 0.1371], ["O", "2i", 0.2552, 0.5479, 0.637], ["O", "2i", 0.3667, 0.1546, 0.7648], ["O", "2i", 0.3678, 0.6529, 0.2649], ["O", "2i", 0.3896, 0.3528, 0.4847], ["O", "2i", 0.3895, 0.8528, 0.9837], ["O", "2i", 0.4098, 0.8668, 0.612], ["O", "2i", 0.4113, 0.368, 0.1122]], "relaxed_in": "r²SCAN", "starting_structure": "an ordered model of a disordered alloy, made by putting other elements into a structure from the Materials Project or the Crystallography Open Database and relaxing it with the learned potential PET-OMat"}, "ground_state": {"method": "r²SCAN", "program": "our DFT code", "energy_above_hull_meV_per_atom": 0, "magnetic_order": "none"}, "notes_on_the_results": {"notes": ["Charges from +2 to −4 were calculated, in a supercell of 96 atoms whose images lie 10.2 Å apart. There, at one mean-value k-point, away from Γ, VASP relaxed 40 defect structures with PBEsol, and then, with r²SCAN, the best at each charge that the defect held. A relaxation stops, often at its first step in the second functional, once it is predicted to gain under 4 meV more in the first or 8 meV in the second, and that gain is counted. One that runs out of steps may have up to 50 meV left. The size correction (after Kumagai and Oba) uses a static permittivity of 15 to 20 by axis. Of three sites it is on the one that is lowest at a charge of −2, by 0.00 and 0.04 eV in PBEsol. Its other charges were started only there, and on another site its levels may differ. Of the seven sites that Hf has, only three were calculated.", "The study in r²SCAN has these doubts. At a charge of −3, but for the move of the conduction-band bottom to HSE06's, electrons are bound hardly more deeply than in the perfect crystal, if at all, and may lie on the host. So that charge isn't counted. Whether a charge more negative than −2 is stable isn't known, since that turns on an energy that this method can't give. The hybrid ran only on its structures, so a level beside a charge of −3 isn't settled here either.", "The level (+1/0) lies 0.38 eV above the valence-band top and 5.20 eV below the conduction-band bottom. (0/−1) lies 0.49 eV above the valence-band top and 5.09 eV below the conduction-band bottom. (−1/−2) lies 3.31 eV above the valence-band top and 2.27 eV below the conduction-band bottom.", "Counting from the valence-band top, the study from r²SCAN's energies, in the same gap, has (+1/0) at 1.02 eV; (0/−1) at 1.15 eV; (−1/−2) at 3.65 eV; (−2/−3) at 5.50 eV. Not all of that study's levels are settled. That study's figures are by VASP.", "At a charge of −2, with four unpaired electrons and 95% of the atoms' spin on one Fe, it has 7 O at 2.07 to 2.45 Å, where Hf had 7 O at 2.04 to 2.24 Å. At a charge of −1, with five unpaired electrons and 87% of the atoms' spin on one Fe, it has 7 O at 1.94 to 2.44 Å, where Hf had 7 O at 2.04 to 2.24 Å. At a charge of 0, with four unpaired electrons and 90% of the atoms' spin on one Fe, it has 5 O at 1.79 to 2.12 Å, where Hf had 7 O at 2.04 to 2.24 Å (of which 2 O are now 2.45 to 2.77 Å away), and lies 0.3 Å off the site. At a charge of +1, with three unpaired electrons and 89% of the atoms' spin on one Fe, it has 6 O at 1.79 to 2.06 Å, where Hf had 7 O at 2.04 to 2.24 Å (of which 1 O is now 2.89 Å away), and lies 0.3 Å off the site.", "In HSE06 some of the charge is in a band at a charge of −3, so that state is left out.", "Where Fe has a partly filled d or f shell, its levels are less sure, since its structures and spins come from semilocal functionals, and a hybrid too can misplace such a shell. At a charge of +2 a state with two unpaired electrons lay lowest in PBEsol, but had some of its charge in a band. So the one that was kept, with no unpaired electrons, may be an excited state, and that charge more stable than it seems.", "These further numbers aren't settled. A state at a charge of +2 isn't counted, since a carrier is held only weakly or loosely, and a distortion that wasn't calculated might trap it. If it is counted, then by HSE06's own states, at +2, +1, 0, −1, −2 and −3, (+2/+1) lies 0.02 eV above the valence-band top. The energy of so spread a hole depends on the cell. At its one k-point, the perfect crystal's highest filled level lies 0.10 eV below the valence-band top, and the hole gains up to 0.12 eV by exchange with itself.", "The charge 0 is stable by only 0.05 eV, which is within this method's error, so it may not be stable at all. HSE06 often makes so wide a gap too narrow, by a few tenths of an eV or, in the widest, by over 2 eV, so levels may lie further from one edge or both than is given, and one just inside the true gap may be missed.", "At least one of VASP's SCFs in the hybrid diverged. Our script discards such an SCF and tries again, with gentler mixing or else by direct minimisation (ALGO = All), which the inputs here may not show. A retry can fail too, or end in an electronic state that isn't the lowest.", "With two or more holes, this defect may have a lower structure than the search found, since two O atoms can then bond, and not every pair was tried. So the values that this is likeliest to change aren't given, and the others are for the structures that were found."]}, "run_times": {"this_property": ["Our DFT code, r²SCAN single point (48 atoms, 3×3×3 k-mesh): 46 s on 4 vCPUs (Intel Xeon 6975P-C).", "Our DFT code, HSE06 single point with band energies (48 atoms, 12 k-points, bands at 3 k-points): 4.9 min on 32 vCPUs (AMD EPYC).", "Our DFT code, r²SCAN single point with band energies (48 atoms, 36 k-points, bands at 4 k-points): 65 s on 4 vCPUs (Intel Xeon 6975P-C).", "Our DFT code, r²SCAN DFPT Γ-point phonons, permittivity and Born charges with their ground state (48 atoms, 3×3×3 k-mesh, further k-points of its own for the field's response): 13 s on one H100 GPU.", "pydefect, finite-size charge corrections, 47 runs: 2 to 3 s each on 4 vCPUs, summing to 1.7 min.", "Its runs, timed or not, include those on the perfect crystal, and the semilocal search for the defect's structures."]}}